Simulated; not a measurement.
{"formula": "C2H8CoMoN2O4", "space_group": "P2_1/c", "property": "Bader charges", "method": {"name": "r²SCAN+rVV10, with Bader's analysis of the density", "program": "our DFT code", "known_error": "In our tests on over 100 crystals, our DFT code's and VASP's mean charges of an element differed by 0.01 e in the median, and by about 0.3 e at most, in perchlorates, where our DFT code's match a calculation with all the electrons."}, "notes": ["Sites are numbered by element in the order of the structure's list, and are given only where an element's atoms differ by 0.05 e or more.", "A Bader charge is not an oxidation state: in a salt it's usually smaller, and in an alloy it also counts how the atoms share the space.", "Our own script averages the atoms' charges, and gives any maximum of the density on a bond between two like atoms of a non-metal or metalloid to those atoms.", "The remaining notes are on the crystal's structure and ground state.", "Without a U, the gap in r²SCAN+rVV10 of a compound with moments on an open d shell can be several times too narrow.", "r²SCAN+rVV10 can choose the wrong magnetic order, or give one to a crystal that really has none."], "caution": "The crystal's structure or ground state is in some doubt; see the notes after the results.", "values": {"mean_charges_e": {"N": -1.15, "H": 0.23, "Co": 1.41, "Mo": 2.68, "C": 0.34, "O": -1.07}, "charges_of_unlike_sites_e": {"H1": 0.06, "H2": 0.02, "H3": 0.42, "H4": 0.01, "H5": 0.44, "H6": 0.01, "H7": 0.4, "H8": 0.44, "O1": -1.01, "O2": -1.09, "O3": -1.12, "O4": -1.07}, "mean_basin_volumes_Å3": {"N": 12.2, "H": 4.8, "Co": 9.1, "Mo": 11.2, "C": 7.5, "O": 16.3}}, "structure": {"cell": {"a": 10.19, "b": 9.518, "c": 7.089, "beta": 106.93}, "sites": [["N", "4e", 0.1638, 0.049, 0.2604], ["N", "4e", 0.3282, 0.691, 0.8045], ["H", "4e", -0.0059, 0.5946, 0.6788], ["H", "4e", 0.1073, 0.5931, 0.5283], ["H", "4e", 0.1293, 0.1308, 0.1667], ["H", "4e", 0.1391, 0.6943, 0.2507], ["H", "4e", 0.1415, 0.0731, 0.3884], ["H", "4e", 0.1794, 0.6897, 0.9538], ["H", "4e", 0.3452, 0.7388, 0.6859], ["H", "4e", 0.3942, 0.7382, 0.924], ["Co", "4e", 0.377, 0.025, 0.3127], ["Mo", "4e", 0.3413, 0.1026, 0.7923], ["C", "4e", 0.1012, 0.5856, 0.679], ["C", "4e", 0.184, 0.703, 0.8028], ["O", "4e", 0.1693, 0.1337, 0.6689], ["O", "4e", 0.3548, 0.0093, 0.0143], ["O", "4e", 0.4115, 0.0064, 0.624], ["O", "4e", 0.424, 0.2324, 0.346]], "relaxed_in": "r²SCAN+rVV10", "starting_structure": "a measured one from the Crystallography Open Database"}, "ground_state": {"method": "r²SCAN+rVV10", "program": "our DFT code", "energy_above_hull_meV_per_atom": 78, "magnetic_order": "ferromagnetic", "kind_of_order_is_decided_in_this_method": false}, "notes_on_the_results": {"notes": ["The remaining notes are on the crystal's structure and ground state.", "Its volume ends 5% smaller than in the measured structure from which it began. The calculation leaves out thermal and zero-point expansion.", "The magnetic order is undecided, since the lowest states are too close to rank with confidence.", "The gap depends on the order: in r²SCAN+rVV10 and on the same k-points, another state, with opposed spins and no net moment, has a gap that is 0.11 eV wider."]}, "run_times": {"this_property": ["Our DFT code, r²SCAN+rVV10 single point with Bader charges, with its SCF unconverged (72 atoms, 72 k-points, spin-polarised): 6.2 min on 16 vCPUs (AMD EPYC).", "Our DFT code, r²SCAN+rVV10 single point with Bader charges (72 atoms, 72 k-points, spin-polarised): 7.9 min on 32 vCPUs (AMD EPYC).", "Together these used 5.9 vCPU-hours."]}}